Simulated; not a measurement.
{"material": "amorphous Al₄₉Y₂₉Hf₂₂ oxide", "family": "amorphous high-κ oxides", "design": {"base": "Al", "second": "Y", "second_percent": 29, "third": "Hf", "third_percent": 22, "fourth": null, "fourth_percent": 0, "nitrogen": 0}, "nominal_atomic_percent": {"Al": 18.77, "Hf": 8.43, "O": 61.69, "Y": 11.11}, "method": "One cell of this glass, which learned potentials quenched from the melt and DFT then relaxed. One cell's values scatter about the glass's. Springs kept the hot anions from pairing. So fast a quench leaves more disorder than a real glass has, and the composition may really crystallise or unmix. VASP then calculated the cells in r²SCAN+rVV10 at one k-point, without spin. A cell counts as relaxed if no force is over 0.15 eV/Å. A learned potential proposes how the ions follow a strain or a field, and directions in which it slides are pinned. That can leave one cell's modulus a fifth too high. The moduli are Voigt's averages, an upper bound. Neighbours are counted within 1.32 times the cation's usual distance to its three nearest anions, and their means are over the cations. The mean bond length averages each kind of bond's median. The formation energy is from the elements' crystals and molecules, whose runs had their own cutoff and k-meshes, with no correction. The electrons' responses are plain r²SCAN's. The spectrum is of independent electrons on a finer mesh, with the empty bands raised by HSE06's shift. Tauc's line is fitted where α is 30,000 to 200,000 per cm, and no gap is given where it ends well below the cells' lowest transitions. The index is at 633 nm, from ε∞ in a finite field, with that spectrum's dispersion.", "check_against_measurements": {"summary": "Against measurements on dense films and bulk glasses of oxides and oxynitrides, this method's mean error, and its root-mean-square error in a change, were: density 1% low and 5% (45 cases); Young's modulus 18% low and 21% (29 cases); index 1% high and 3% (34 cases); dielectric constant κ 3% low and 37% (76 cases); Tauc gap 13% low and 23% (31 cases, and 1 with no value). Over amorphous materials of all sorts, they were 1% high and 2% for 50 bond lengths, and 1% high and 13% for 53 coordination numbers. No formation energy or thermal conductivity was compared.", "properties": {"density": {"bar": "met", "least_change_taken_as_resolved": "12%"}, "Young's modulus": {"bar": "missed, with an error in a change of 21% (23% among films), against a bar of 11% and 64% for predicting no change", "least_change_taken_as_resolved": "26%"}, "refractive index": {"bar": "missed, with an error in a change of 4.1% among films, against a bar of 3.5% and 19% for predicting no change", "least_change_taken_as_resolved": "7%"}, "dielectric constant κ": {"bar": "missed, with an error in a change of 37% (45% among films), against a bar of 15% and 90% for predicting no change", "least_change_taken_as_resolved": "57%"}, "Tauc gap": {"bar": "missed, with an error in a change of 23%, against a bar of 9% and 39% for predicting no change", "least_change_taken_as_resolved": "26%"}, "mean bond length": {"bar": "missed, with an error in a change of 2.7% among films, against a bar of 2% and 22% for predicting no change", "least_change_taken_as_resolved": "4%"}, "mean coordination number": {"bar": "missed, with an error in a change of 13% (15% among films), against a bar of 10% and 69% for predicting no change", "least_change_taken_as_resolved": "17%"}}}, "atoms_in_the_cell": {"Al": 19, "Hf": 8, "O": 61, "Y": 11}, "density_g_per_cm3": 5.317, "youngs_modulus_gpa": 151.523, "mean_coordination": 5.605, "mean_bond_length_angstrom": 2.069, "formation_energy_ev_per_atom": -3.538, "static_dielectric_constant": 13.287, "refractive_index": 1.863, "tauc_gap_ev": 5.806, "bulk_modulus_gpa": 121.74, "shear_modulus_gpa": 58.614, "electronic_dielectric_constant": 3.395, "hse06_gap_between_levels_at_gamma_ev": 5.38, "failures": [], "structure_from_the_learned_potential": {"cubic_cell_side_angstrom": 10.685, "positions_angstrom": {"Al": [[0.172, 7.908, 4.244], [9.625, 5.908, 5.665], [0.097, 8.82, 9.73], [4.779, 6.478, 6.967], [3.002, 0.477, 3.255], [3.771, 0.032, 0.327], [5.404, 2.942, 6.816], [3.375, 6.114, 9.822], [0.322, 1.939, 2.929], [0.526, 10.376, 4.887], [1.557, 6.77, 1.504], [8.744, 3.813, 3.885], [10.387, 4.321, 1.556], [6.93, 4.697, 5.915], [8.14, 3.372, 8.464], [8.293, 9.699, 10.354], [4.082, 5.788, 2.342], [1.906, 10.47, 8.753], [5.81, 0.619, 4.52]], "Hf": [[8.241, 7.09, 8.179], [10.466, 5.272, 9.46], [6.06, 7.99, 1.256], [8.999, 7.173, 2.1], [6.022, 1.37, 9.699], [2.289, 5.053, 4.741], [0.834, 9.709, 1.653], [5.415, 3.142, 3.308]], "O": [[2.539, 0.377, 1.495], [2.883, 5.639, 0.914], [10.186, 9.714, 3.596], [10.112, 6.297, 7.334], [0.18, 5.824, 0.817], [6.454, 10.585, 8.429], [7.598, 0.464, 0.367], [1.394, 1.103, 4.105], [9.501, 9.026, 0.893], [7.179, 10.414, 5.113], [10.474, 0.889, 1.622], [1.52, 8.182, 0.391], [1.161, 8.787, 5.466], [4.706, 2.21, 8.184], [6.202, 6.652, 8.225], [4.861, 6.957, 10.639], [8.359, 5.076, 8.915], [9.227, 4.998, 2.681], [6.503, 1.43, 3.059], [7.039, 4.151, 4.237], [7.445, 6.424, 1.069], [5.296, 2.152, 5.273], [10.162, 0.486, 5.999], [9.073, 1.934, 8.179], [2.529, 6.567, 3.106], [7.535, 8.617, 2.63], [6.971, 3.073, 9.746], [9.554, 4.153, 5.403], [4.37, 10.364, 4.166], [9.822, 7.299, 9.543], [7.838, 6.125, 6.151], [5.274, 7.84, 5.888], [3.544, 10.264, 9.315], [8.271, 8.556, 6.867], [0.628, 6.262, 5.031], [5.21, 4.388, 1.629], [5.023, 7.248, 2.819], [3.164, 6.409, 5.863], [1.018, 3.489, 2.44], [1.186, 8.945, 8.284], [2.017, 3.671, 6.107], [3.991, 4.632, 3.762], [0.908, 10.432, 10.27], [1.742, 5.733, 9.061], [0.233, 3.696, 8.313], [0.324, 7.634, 2.518], [9.408, 9.952, 9.061], [5.214, 4.751, 6.458], [4.563, 1.614, 0.289], [5.091, 9.6, 0.601], [3.748, 2.102, 2.963], [3.679, 7.16, 8.269], [9.161, 7.205, 4.272], [4.17, 4.541, 9.559], [1.472, 1.282, 7.972], [9.805, 3.635, 0.079], [7.209, 8.372, 9.974], [7.174, 3.29, 6.966], [9.344, 2.229, 3.476], [2.17, 9.474, 3.217], [1.828, 2.693, 10.275]], "Y": [[10.584, 1.727, 9.907], [1.51, 7.165, 7.233], [3.138, 3.208, 1.069], [6.238, 5.132, 10.25], [7.229, 8.207, 4.998], [3.581, 8.217, 4.348], [5.219, 8.715, 8.97], [2.613, 3.334, 8.397], [8.384, 0.27, 2.537], [8.378, 0.008, 7.174], [0.103, 2.495, 6.522]]}}, "structure_relaxed_by_dft": {"cubic_cell_side_angstrom": 10.674, "positions_angstrom": {"Al": [[0.184, 7.905, 4.23], [9.611, 5.921, 5.663], [0.105, 8.802, 9.715], [4.765, 6.462, 6.96], [3.01, 0.467, 3.25], [3.764, 0.039, 0.323], [5.391, 2.939, 6.811], [3.368, 6.11, 9.811], [0.331, 1.934, 2.935], [0.53, 10.366, 4.894], [1.562, 6.76, 1.5], [8.739, 3.814, 3.886], [10.379, 4.315, 1.566], [6.924, 4.692, 5.907], [8.124, 3.367, 8.454], [8.291, 9.689, 10.342], [4.086, 5.778, 2.348], [1.901, 10.463, 8.738], [5.808, 0.627, 4.515]], "Hf": [[8.221, 7.09, 8.19], [10.451, 5.26, 9.462], [6.056, 7.986, 1.246], [8.992, 7.177, 2.096], [6.023, 1.352, 9.703], [2.276, 5.037, 4.721], [0.839, 9.703, 1.645], [5.411, 3.142, 3.293]], "O": [[2.532, 0.392, 1.486], [2.896, 5.643, 0.912], [10.193, 9.693, 3.597], [10.097, 6.313, 7.33], [0.199, 5.805, 0.818], [6.45, 10.572, 8.413], [7.597, 0.468, 0.361], [1.403, 1.078, 4.091], [9.489, 9.018, 0.898], [7.191, 10.413, 5.086], [10.467, 0.892, 1.623], [1.516, 8.17, 0.38], [1.194, 8.779, 5.446], [4.698, 2.2, 8.177], [6.188, 6.636, 8.222], [4.851, 6.959, 10.625], [8.356, 5.07, 8.898], [9.218, 5.003, 2.683], [6.503, 1.428, 3.049], [7.033, 4.146, 4.228], [7.441, 6.427, 1.061], [5.292, 2.155, 5.263], [10.151, 0.486, 5.992], [9.054, 1.927, 8.179], [2.517, 6.544, 3.106], [7.527, 8.615, 2.624], [6.957, 3.064, 9.735], [9.539, 4.164, 5.406], [4.369, 10.352, 4.176], [9.809, 7.284, 9.557], [7.824, 6.125, 6.146], [5.26, 7.847, 5.907], [3.541, 10.258, 9.299], [8.238, 8.551, 6.87], [0.63, 6.26, 5.024], [5.214, 4.394, 1.625], [5.022, 7.24, 2.816], [3.169, 6.384, 5.855], [1.02, 3.497, 2.468], [1.191, 8.934, 8.268], [2.001, 3.674, 6.107], [3.989, 4.621, 3.759], [0.91, 10.421, 10.256], [1.737, 5.723, 9.056], [0.215, 3.685, 8.313], [0.324, 7.62, 2.506], [9.407, 9.934, 9.048], [5.208, 4.746, 6.449], [4.551, 1.623, 0.286], [5.104, 9.614, 0.581], [3.75, 2.092, 2.962], [3.669, 7.149, 8.26], [9.157, 7.205, 4.276], [4.162, 4.537, 9.539], [1.468, 1.288, 7.964], [9.778, 3.633, 0.093], [7.205, 8.361, 9.96], [7.162, 3.286, 6.959], [9.345, 2.23, 3.488], [2.195, 9.44, 3.175], [1.8, 2.712, 10.276]], "Y": [[10.554, 1.725, 9.902], [1.517, 7.146, 7.226], [3.131, 3.204, 1.069], [6.221, 5.117, 10.242], [7.207, 8.201, 4.994], [3.572, 8.204, 4.358], [5.213, 8.707, 8.943], [2.608, 3.321, 8.39], [8.374, 0.262, 2.55], [8.364, 0.008, 7.162], [0.094, 2.499, 6.519]]}}, "run_times": ["melt and quench on the learned potential PET-MAD-S 1.6 (with VASP's single points, to correct its pressure), 6 runs (99 to 102 atoms): 3,064 to 4,604 s each on 4 vCPUs (Intel Xeon).", "r²SCAN+rVV10 relaxation in VASP, 6 runs (99 to 102 atoms): 276 to 887 s each on 16 vCPUs (AMD EPYC, Intel Xeon).", "r²SCAN response to a field in VASP, 4 runs (99 to 102 atoms): 790 to 992 s each on 16 vCPUs (AMD EPYC, Intel Xeon).", "r²SCAN+rVV10 force constants in VASP, 4 runs (99 to 102 atoms): 483 to 753 s each on 16 vCPUs (AMD EPYC, Intel Xeon).", "r²SCAN+rVV10 elastic constants in VASP, 6 runs (99 to 102 atoms): 701 to 1,122 s each on 16 vCPUs (AMD EPYC, Intel Xeon).", "HSE06 levels in VASP, 4 runs (99 to 102 atoms): 127 to 223 s each on 16 vCPUs (AMD EPYC, Intel Xeon).", "r²SCAN optical spectrum in VASP, 4 runs (99 to 102 atoms): 735 to 1,131 s each on 16 vCPUs (AMD EPYC)."]}